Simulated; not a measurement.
{"formula": "SnSi2O6", "space_group": "C2/c", "property": "surface energy and band edges", "of": {"face": "(1 0 0)", "terminations": ["2 O, with Si at 0.48 Å beneath it as cut", "O, with Sn at 1.09 Å beneath it as cut"]}, "method": {"name": "r²SCAN on a slab, with HSE06 for the band edges that are marked so", "program": "dft", "known_error": "In our tests on ten faces, ionisation energies were on average 0.4 eV off in HSE06 and 0.8 in r²SCAN, and up to 1.1 and 1.7 too low (MgO), and seven faces' affinities 0.3 and 0.4 eV off on average, and up to 0.9 and 1.2; the surface energy is untested."}, "notes": ["The band edges are the crystal's own, and leave out the face's states in the gap, which either side may hold.", "The cut breaks 4.2 Si–O (1.67 Å) and 4.2 Sn–O (1.97 Å) bonds per nm², for the two new faces together.", "The slab's two sides differ, so its energy and stress are their means, and any pair of numbers is in the order of the terminations.", "The slab is bare and stoichiometric. A learned potential (PET-OMat) chose its cut and starting positions, from which r²SCAN relaxed it, with its middle held. A reconstruction may have been missed.", "The values leave out spin–orbit coupling.", "The remaining notes are on the crystal's structure and ground state.", "The gap in r²SCAN is typically 20 to 30% too narrow, by our tests."], "caution": "Some of these results are doubtful; see the notes after them.", "values": {"mean_surface_energy_J_per_m2": 1.0, "ionisation_energy_eV": [8.74, 8.59], "electron_affinity_eV": [4.63, 4.47], "ionisation_energy_hse06_eV": [9.63, 9.44], "electron_affinity_hse06_eV": [4.38, 4.18], "filled_surface_states_above_valence_top_eV": 0.61, "empty_surface_states_below_conduction_bottom_eV": 0.32, "mean_tensile_surface_stress_averaged_over_directions_N_per_m": 0.9, "outer_atoms_move_out_from_slab_middle_A": [{"O": {"least": 0.17, "greatest": 0.54}}, {"O": -0.01}]}, "structure": {"cell": {"a": 9.703, "b": 8.918, "c": 5.355, "beta": 109.58}, "sites": [["Sn", "4e", 0, 0.1085, 0.25], ["Si", "8f", 0.1982, 0.4163, 0.2387], ["O", "8f", 0.1195, 0.0689, 0.6461], ["O", "8f", 0.143, 0.4934, 0.462], ["O", "8f", 0.1474, 0.2452, 0.1973]], "relaxed_in": "r²SCAN", "starting_structure": "a calculated one from the Materials Project", "slab": {"atoms": 90, "thickness_A": 22.9, "surface_cell": {"a": 5.35, "b": 8.92, "gamma": 90.0}}}, "ground_state": {"method": "r²SCAN", "program": "dft", "energy_above_hull_meV_per_atom": 52, "magnetic_order": "none"}, "notes_on_the_results": {"notes": ["Relaxing forms new Si–O bonds of 1.64 Å in place of severed ones.", "It moves O atoms by up to 1.9 Å, so the values are of a face that has rearranged, and may no longer end as it was cut.", "The surface stress isn't converged with thickness: a thinner slab gives 0.7 N/m."]}, "run_times": {"this_property": ["The learned potential PET-OMat, first guess at the structure, which DFT may not use (18 atoms): 9 s on 4 vCPUs (Intel Xeon).", "The learned potential PET-OMat, screening and relaxations of candidate slabs, 3 runs (at most 128 atoms): from 1.7 min (1 face) to 10 min (13 faces) on 16 vCPUs, summing to 15 min.", "r²SCAN single point, 9 runs (cell with vacuum): from 6 s (54 atoms, 4 k-points) to 82 s (90 atoms, 12 k-points) on 16 vCPUs, summing to 5.0 min.", "r²SCAN single point, 4 runs: from 13 s to 23 s (both of those: 18 atoms, 72 k-points) on 4 vCPUs (Intel Xeon), summing to 72 s.", "r²SCAN relaxation in a fixed cell, 6 runs (cell with vacuum): from 12 s (54 atoms, 9 k-points, 6 steps) to 30 s (54 atoms, 6 k-points, 6 steps) on 16 vCPUs, summing to 2.2 min.", "r²SCAN single point with band energies, 3 runs (cell with vacuum): from 55 s (54 atoms, 16 k-points, bands at 29 k-points) to 2.2 min (90 atoms, 12 k-points, bands at 22 k-points) on 16 vCPUs (Intel Xeon), summing to 4.6 min.", "r²SCAN single point with band energies, 2 runs (18 atoms, bands at 1 k-point): 8 s (30 k-points) and 10 s (36 k-points) on 4 vCPUs (Intel Xeon).", "HSE06 single point with band energies (18 atoms, 30 k-points, bands at 1 k-point): 20 s on 16 vCPUs (Intel Xeon).", "HSE06 single point, 3 runs (cell with vacuum): from 39 s (36 atoms, 6 k-points) to 2.0 min (54 atoms, 6 k-points) on 16 vCPUs (Intel Xeon), summing to 3.9 min.", "Together these used 8.3 vCPU-hours.", "These runs were for 3 cuts of its faces together."]}}